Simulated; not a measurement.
{"formula": "Au7GeBi2", "space_group": "P-4m2", "property": "Mössbauer parameters", "of": {"nucleus": "197Au"}, "method": {"name": "r²SCAN", "program": "dft", "known_error": "Those of linear gold(I) were 11 to 38% too small, and those of square-planar gold(III) up to 1.9 mm/s off, most of all where the measured one is near zero."}, "notes": ["Spin–orbit coupling is left out, which can move the gradients at and beside Au and Bi. In our tests it moved some heavy elements' by next to nothing, and Bi's in Bi₂Se₃ by over half."], "values": {"sites": {"Au1": {"isomer_shift_mm_per_s": null, "quadrupole_splitting_mm_per_s": 1.42, "Vzz_1e21_V_per_m2": 13.3, "asymmetry": 0, "Vzz_axis": "along c"}, "Au2": {"isomer_shift_mm_per_s": null, "quadrupole_splitting_mm_per_s": 1.43, "Vzz_1e21_V_per_m2": 13.5, "asymmetry": 0, "Vzz_axis": "along c"}, "Au3": {"isomer_shift_mm_per_s": null, "quadrupole_splitting_mm_per_s": -0.45, "Vzz_1e21_V_per_m2": -4.28, "asymmetry": 0, "Vzz_axis": "along c"}, "Au4": {"isomer_shift_mm_per_s": null, "quadrupole_splitting_mm_per_s": -2.21, "Vzz_1e21_V_per_m2": -20.8, "asymmetry": 0.05, "Vzz_axis": "along c (towards a neighbouring Au)"}, "Au5": {"isomer_shift_mm_per_s": null, "quadrupole_splitting_mm_per_s": -1.55, "Vzz_1e21_V_per_m2": -14.2, "asymmetry": 0.41, "Vzz_axis": "along c (towards a neighbouring Au)"}}}, "structure": {"cell": {"a": 3.921, "c": 13.663}, "sites": [["Au", "1a", 0, 0, 0], ["Au", "1b", 0.5, 0.5, 0], ["Au", "1c", 0.5, 0.5, 0.5], ["Au", "2g", 0, 0.5, 0.1507], ["Au", "2g", 0, 0.5, 0.3528], ["Ge", "1d", 0, 0, 0.5], ["Bi", "2g", 0, 0.5, 0.7506]], "relaxed_in": "r²SCAN", "starting_structure": "a calculated one from the Alexandria database"}, "ground_state": {"method": "r²SCAN", "program": "dft", "energy_above_hull_meV_per_atom": 105, "magnetic_order": "none"}, "notes_on_the_results": {"notes": ["The parameters are for atoms at rest. Velocities are for the γ ray of 77.3 keV. The splitting has the sign of eQVzz, for the ground level's tabulated quadrupole moment Q of +547 mb (Stone, IAEA, INDC(NDS)-0833, 2021). A site's number counts its element's sites in the structure's order.", "At Au1 the isomer shift comes out as +0.67 mm/s.", "At Au2 the isomer shift comes out as +0.64 mm/s.", "At Au3 the isomer shift comes out as +1.35 mm/s.", "At Au4 the isomer shift comes out as +1.46 mm/s.", "At Au5 the isomer shift comes out as +1.82 mm/s.", "By Löwdin's projections in the DFT code, Au2's d orbitals hold 9.76 electrons, and dxy + dx²−y² − (dxz + dyz)/2 − dz² is −0.02, with z along the axis of Vzz; Au4's d orbitals hold 9.72 electrons, and dxy + dx²−y² − (dxz + dyz)/2 − dz² is +0.02, with z along the axis of Vzz; Au5's d orbitals hold 9.66 electrons, and dxy + dx²−y² − (dxz + dyz)/2 − dz² is +0.03, with z along the axis of Vzz. These counts move charge from anions to cations, so they compare only between sites with like neighbours, and to about 0.03 electron. A positive imbalance makes Vzz more positive, but uneven p orbitals, which aren't counted, often outweigh it.", "The isomer shift is against a source in Pt, from the density at the nucleus by a straight line that is fitted to the measured shifts of 12 sites. It misses those by nearly a fifth of their range, so the shift isn't given as a value."]}, "run_times": {"this_property": ["r²SCAN single point with electric field gradients (10 atoms, 1,800 k-points): 2.3 min on 4 vCPUs (Intel Xeon).", "r²SCAN single point with electric field gradients on a coarser k-mesh as a check (10 atoms, 864 k-points): 35 s on 4 vCPUs (Intel Xeon).", "r²SCAN single point (10 atoms, 486 k-points): 98 s on 4 vCPUs (Intel Xeon).", "Together these used 18 vCPU-minutes."]}}